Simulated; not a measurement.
{"formula": "RbH2PO4", "space_group": "I-42d", "property": "the elastic constants, and the bulk, shear and Young's moduli", "method": {"name": "small strains, starting from the crystal as relaxed in PBE+D3", "program": "our DFT code", "run_in": "PBE+D3", "as_run": ["Our DFT code strained the relaxed crystal, in PBE+D3."], "in_general": "The cell is strained slightly along each independent direction, its atoms are relaxed, and the elastic constants are read from the stresses, in the ground state's own method and magnetic order. The moduli are Hill's means for a dense polycrystal at 0 K. They say how a perfect crystal gives at first, and nothing of when it yields or breaks. Our DFT code, VASP or ABINIT gives the forces and stresses, and our own scripts fit the constants to them. Outside our DFT code they also relax the atoms, and they correct VASP's stress for its cutoff.", "caveats": ["In the real crystal, the H of each of the shortest hydrogen bonds lies in one of two places at random. Here it lies midway between them."]}, "notes": ["Our DFT code strained the relaxed crystal, in PBE+D3."], "caution": "Some of these results are doubtful; see the notes after them.", "structure": {"cell": {"a": 7.579, "c": 7.289}, "sites": [["Rb", "4a", 0, 0, 0], ["H", "8d", 0.3627, 0.25, 0.125], ["P", "4b", 0, 0, 0.5], ["O", "16e", 0.091, 0.6423, 0.8718]], "relaxed_in": "PBE+D3", "starting_structure": "a calculated one from the Materials Project"}, "values": {"bulk_modulus_in_GPa": null, "shear_modulus_in_GPa": null, "Young's_modulus_in_GPa": null}, "notes_on_the_results": {"notes": ["Stiffness: a strain of about 1% moves atoms by up to 0.22 Å, and that cell ends about 7 meV per atom below the relaxed crystal. So the crystal is unstable, or only a small barrier keeps it from a lower structure, and there are no reliable elastic constants. Atoms of the site H move furthest, one of them roughly along b, under the strain ε₃ = +1%, ε₆ = −1.5% (x along a and y in the plane of a and b).", "A linear fit to the stresses all the same gives, in GPa, C₁₁ = 78.2, C₁₂ = −9.0, C₁₃ = 16.9, C₃₃ = 54.8, C₄₄ = 10.3, C₆₆ = 8.3 (atoms relaxed under strains of about 1%, x along a and y in the plane of a and b). Hill's mean of those gives a bulk modulus of 29.0 GPa and a shear modulus of 15.5 GPa. These numbers may be far off, and don't count as results.", "That fit includes the lower structure's stress, so its numbers aren't this crystal's."]}, "run_times": {"this_calculation": ["Our DFT code, PBE+D3 relaxation in a fixed cell for the elastic constants, 4 runs (16 atoms, 5×5×5 k-mesh): from 40 s (17 steps) to 1.7 min (19 steps) on 16 vCPUs, summing to 5.0 min."]}}